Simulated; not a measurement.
{"formula": "NiPdZnAl", "space_group": "P4mm", "property": "electric field gradients and quadrupole couplings", "method": {"name": "r²SCAN", "program": "our DFT code", "known_error": "In our tests on 74 crystals, 83 quadrupole couplings of various elements lay typically 10% from the measured ones, and within 25% four times in five, though small ones can be far off."}, "notes": ["The gradients are for atoms at rest. Vzz is the tensor's principal value of largest size. A coupling is the size of eQVzz/h, for the isotope's tabulated quadrupole moment Q (Stone, IAEA, INDC(NDS)-0833, 2021).", "The gradient at Pd is what is left of large parts that cancel. In our repeats of gradients over 0.3 × 10²¹ V/m² that passed our other checks, our DFT code's and VASP's sizes differed by over a quarter at 3 of 36 sites of Pd and 12 of 55 of Pt.", "The gradient at Ni is less sure than the known error says. In our repeats of gradients over 0.3 × 10²¹ V/m² that passed our other checks, our DFT code's and VASP's sizes differed by over a quarter at 17 of 48 sites of Ni and 12 of 44 of Ir, against 4% of all others."], "caution": "Some of these results are doubtful; see the notes after them.", "structure": {"cell": {"a": 2.914, "c": 6.059}, "sites": [["Ni", "1a", 0, 0, 0], ["Pd", "1a", 0, 0, 0.486], ["Zn", "1b", 0.5, 0.5, 0.7649], ["Al", "1b", 0.5, 0.5, 0.2237]], "relaxed_in": "r²SCAN", "starting_structure": "a calculated one from the Alexandria database"}, "values": {"sites": {"Ni": {"Vzz_1e21_V_per_m2": -0.04}, "Pd": {"Vzz_1e21_V_per_m2": 1.44, "asymmetry": 0.0, "isotope": "105Pd", "quadrupole_coupling_size_MHz": 23.0, "highest_NQR_line_MHz": 6.89}, "Zn": {"Vzz_1e21_V_per_m2": -0.62, "asymmetry": 0.0, "isotope": "67Zn", "quadrupole_coupling_size_MHz": 1.82, "highest_NQR_line_MHz": 0.546}, "Al": {"Vzz_1e21_V_per_m2": -0.02}}}, "ground_state": {"method": "r²SCAN", "program": "our DFT code", "energy_above_hull_meV_per_atom": 35, "magnetic_order": "none"}, "notes_on_the_results": {"notes": ["By Löwdin's projections, Al's p orbital along the axis of Vzz holds 0.96 electrons, and the two across it 0.80 each on average. These counts move charge from anions to cations, so they compare only between sites with like neighbours, and to about 0.03 electron. In our tests an imbalance of under 0.2 electron followed the gradient poorly.", "At Ni, Pd and Zn, a coarser mesh of k-points may change the gradient by up to a quarter, or by 0.04 × 10²¹ V/m² where it is small.", "At Ni the asymmetry comes out as 0.00, and 61Ni's coupling and highest NQR line as 0.149 and 0.074 MHz. Only Vzz is given as a value, and it shows only that the gradient is near zero, since in a metal so small a one may be mostly the k-mesh's noise.", "At Al the asymmetry comes out as 0.00, with Vzz along c, and 27Al's coupling and highest NQR line as 0.081 and 0.024 MHz. Only Vzz is given as a value, and it shows only that the gradient is near zero, since in a metal so small a one may be mostly the k-mesh's noise."]}, "run_times": {"this_property": ["Our DFT code, r²SCAN single point with electric field gradients (4 atoms, 18,772 k-points): 29 s on 16 vCPUs (AMD EPYC).", "Our DFT code, r²SCAN single point with electric field gradients (4 atoms, 7,744 k-points): 52 s on 4 vCPUs (Intel Xeon).", "Our DFT code, r²SCAN single point (4 atoms, 4,046 k-points): 43 s on 4 vCPUs (Intel Xeon).", "Together these used 14 vCPU-minutes."]}}